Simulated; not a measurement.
{"formula": "YZrGa", "space_group": "P4/nmm", "property": "orbital make-up of the electronic states", "method": {"name": "r²SCAN, with Löwdin's projections of the states", "program": "our DFT code", "known_error": "In our tests on 61 crystals, our DFT code and VASP agreed within 0.05 eV on a centre and 1 point on a share nine times in ten, but another choice of orbitals often changes a share by 10 to 60% of itself, and typically moves a centre by 0.1 eV, or by 0.3 for an early metal's d and 0.7 for a metal's p."}, "notes": ["Our DFT code projects the states on free atoms' orbitals, made orthogonal by Löwdin's method, and our own script averages over energy, so counts and shares are approximate.", "A shell's centre is the mean energy of the middle 80% of its filled states, over all its element's atoms, and its marks are the means around their 10% and 90% points. Its count includes its share of the bonds, so a formally empty shell has one too.", "Energies are from the Fermi level, and states are counted down to −17 eV. A shell may have gaps between its marks, so its centre is a mean and needn't be a level. Weight in a distant band can pull a mark far out, and the centre too.", "Densities of states are of both spins, and are converged to about 5%, except beside narrow peaks and in dips. Those at the Fermi level are averaged over about 0.1 eV, so beside a steep edge they take in its tail.", "The rest of the states lies in shells that aren't named, such as most elements' outer s, or in no orbital, as between the atoms. Most metals' empty p shells aren't projected on, so their neighbours' counts and shares take in part of that weight.", "The d shell of Y is wide enough to take in part of the neighbours' states, so its weight in the filled states and at the Fermi level can be too high."], "caution": "The crystal's structure or ground state is in some doubt; see the notes after the results.", "structure": {"origin_choice": 2, "cell": {"a": 4.247, "c": 7.915}, "sites": [["Y", "2c", 0.25, 0.25, 0.3483], ["Zr", "2a", 0.75, 0.25, 0], ["Ga", "2c", 0.25, 0.25, 0.7422]], "relaxed_in": "r²SCAN", "starting_structure": "a calculated one from the Alexandria database"}, "values": {"filled_shells": {"Y 4d": {"electrons_per_atom": 1.9, "centre_eV": -1.38, "lower_mark_eV": -5.0, "upper_mark_eV": -0.3}, "Zr 4d": {"electrons_per_atom": 3.1, "centre_eV": -1.24, "lower_mark_eV": -3.8, "upper_mark_eV": -0.3}, "Ga 4s": {"electrons_per_atom": 1.2, "centre_eV": -6.2, "lower_mark_eV": -6.9, "upper_mark_eV": -4.2}, "Ga 4p": {"electrons_per_atom": 2.6, "centre_eV": -1.54, "lower_mark_eV": -3.0, "upper_mark_eV": -0.4}}, "states_at_the_fermi_level_per_eV_per_atom": 0.75, "mean_states_per_eV_per_atom_in_ranges_from_the_fermi_level": {"−1.5 to 0 eV": 1.13, "−0.3 to 0 eV": 0.85, "0 to 0.3 eV": 0.84, "0 to 1.5 eV": 0.73}, "shares_at_the_fermi_level_percent": {"Zr 4d": 47, "Y 4d": 26, "Ga 4p": 20, "Ga 4s": 1, "the rest": 6}, "states_at_the_fermi_level_per_eV_per_atom_of_its_element": {"Y 4d": 0.59, "Zr 4d": 1.07, "Ga 4s": 0.02, "Ga 4p": 0.45}}, "ground_state": {"method": "r²SCAN", "program": "our DFT code", "energy_above_hull_meV_per_atom": 24, "magnetic_order": "ferromagnetic", "kind_of_order_is_decided_in_this_method": false}, "notes_on_the_results": {"notes": ["Within 1.5 eV of the Fermi level the density of states, per eV and atom and averaged over about 0.1 eV, is highest (1.70) at −0.40 eV. It stays above half of that from −0.68 to −0.18 eV. Within 1.5 eV of the Fermi level it is lowest (0.47) at +1.35 eV.", "The remaining notes are on the crystal's structure and ground state.", "Another structure of this formula, one from Alexandria in space group I4/mmm, lies 8 meV per atom below the crystal.", "The magnetic order is undecided, since the lowest states are too close to rank with confidence. DFT often gives a metal weak moments that the real one lacks, so this one's may not be real."]}, "run_times": {"this_property": ["Our DFT code, r²SCAN single point with density of states, 3 runs (6 atoms, 2,304-point k-mesh for the density of states, spin-polarised): from 25 s (405 k-points) to 47 s (1,183 k-points) on 16 vCPUs (AMD EPYC), summing to 1.9 min."]}}